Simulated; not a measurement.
{"formula": "Y2CoZn", "space_group": "P4/mmm", "property": "altermagnetism and spin splitting", "method": {"name": "r²SCAN", "program": "dft", "known_error": "Its classing of a given order agreed with a second analysis for all 137 antiferromagnets in our tests, so it is as sure as the calculated order and structure."}, "notes": ["The remaining notes are on the crystal's structure and ground state.", "r²SCAN can give a metal moments that are too large, or that the real one lacks, and can choose the wrong order."], "structure": {"cell": {"a": 3.458, "c": 7.081}, "sites": [["Y", "2g", 0, 0, 0.2331], ["Co", "1c", 0.5, 0.5, 0], ["Zn", "1d", 0.5, 0.5, 0.5]], "relaxed_in": "r²SCAN", "starting_structure": "a calculated one from the Alexandria database"}, "values": {"is_altermagnet": false, "largest_spin_moment_within_a_sphere_μB": 1.52}, "ground_state": {"method": "r²SCAN", "program": "dft", "energy_above_hull_meV_per_atom": 0, "magnetic_order": "antiferromagnetic"}, "notes_on_the_results": {"notes": ["In the calculated order, spins are parallel out to 6.92 Å, and opposed in all of the Co–Co pairs at 7.08 Å and in none at 7.73 Å. The real crystal's pattern can be another.", "It isn't an altermagnet, since a translation takes one spin's atoms to the other's, which makes the two spins' bands the same at every k-point. None of the orders that were searched is one."]}}